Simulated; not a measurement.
{"material": "amorphous SiO₂/largely crystalline HfO₂ with an oxide layer of 50% Ge and 50% La", "family": "dipole layers between amorphous silica and largely crystalline hafnia", "design": {"dopant": "Ge", "codopant": "La", "share": 50}, "added_cations_1e14_per_cm2": {"Ge": 3.63, "La": 3.63}, "method": "Learned potentials made this structure. NEP89 quenched the two films, and PET-MAD relaxed them, and then, with every mass set to 25 u, melted the middle of the stack at 5000 K, held it at 3200 K for 4.5 ps, cooled it to 1400 K in 9 ps and then to 100 K, and relaxed it. r²SCAN at 500 eV (PAW, Γ point, dipole correction) then relaxed it for up to 12 steps, towards 0.12 eV/Å. Atoms tagged 0 stayed where the potentials put them, and those tagged 2 moved as one body. The undoped stacks' and crystalline oxides' values were calculated beforehand in the DFT code, with the same PAW files. A threshold shift is the vacuum step of a blank, which is the same stack with a layer of HfO₂, less this stack's.", "check_against_measurements": "This method missed its check: for six elements, differences between mean shifts were 0.32 V off, where 0.25 was allowed and predicting no change gives 0.44. That supports a large change's direction, and not its size. The other quantities are unchecked. No measured shift was compared for Ge.", "limits": "There is no silicon channel, gate metal or fixed charge, and the layer was put at the interface by hand. The potentials have no explicit long-range electrostatics. PET-MAD's energies favour large dipoles more than r²SCAN's do, so it probably exaggerates differences between layers. The slab's free faces can set its gap. The melt's height is fixed by an assumed volume for each oxide, which the added thickness mostly repeats.", "note": "This is one small glass. Its step scatters from glass to glass by 0.6 to 1.2 V, depending on the layer, so only the mean of many is a prediction. A state's shares are as the DFT code divides it among the atoms, and another division would give other shares.", "zero_of_the_shifts": "The blank only adds HfO₂ to HfO₂, which should shift nothing, yet its vacuum step lies 0.26 ± 0.05 V from that of the stack with no layer, for an unknown cause. So the zero of these shifts is unsure by about that much, and those from the blank were mostly more negative than the measured ones.", "threshold_shift_of_all_cells_V": {"mean": -0.325, "standard_error": 0.071, "cells": 128, "mean_from_the_stack_with_no_layer": -0.06}, "r2SCAN": {"vacuum_step_hafnia_less_silica_eV": -1.674, "slab_gap_eV": 3.982, "highest_filled_state_shares": {"O": 0.95, "Si": 0.01, "Hf": 0.0, "Ge": 0.01, "La": 0.02}, "lowest_empty_state_shares": {"O": 0.41, "Si": 0.0, "Hf": 0.55, "Ge": 0.04, "La": 0.0}, "threshold_shift_V": -0.27, "largest_force_left_eV_per_angstrom": 0.102, "dopants": {"Ge": {"effective_coordination_number": 4.56, "oxygen_bond_angstrom": 1.818, "share_of_its_oxygens_on_Si": 0.22, "share_of_its_oxygens_on_Hf": 0.61}, "La": {"effective_coordination_number": 5.58, "oxygen_bond_angstrom": 2.438, "share_of_its_oxygens_on_Si": 0.52, "share_of_its_oxygens_on_Hf": 0.48}}, "Si_O_Si_bridges": 41, "oxygens_on_one_Si": 15, "O_O_bonds": 0}, "structure_from_the_learned_potentials": {"cell_angstrom": [10.5, 10.5, 29.0], "elements": "O O O O O Si Si O Si Si Si Si O O O O O O Si O O O Si O Si Si O Si Si O O O O O O Si O O O O Si O O O O Si Si Si O O O Si Si Si O O O O O O O Si O O O Si O O Si Si O O Hf Hf O Hf Hf O Hf O O O O O Hf O O O O Hf O O Hf Hf Hf Hf Hf O Hf O O Hf Hf O O O O O O O O Hf O O Hf O Hf O O O O O Hf O O Hf O O O O O Hf O O O O Hf O Hf O O O Hf O O Ge O La O La O O O O O O Ge O Ge O O La La Ge O O", "tags": "1110001010101101001111000100110001011100111010110101001111011100011100002121211222111211111221211111222121112222222222212111111221222111211212221111111111111111111111", "positions_angstrom": [[9.665, 3.787, 14.228], [0.436, 8.608, 8.407], [7.164, 3.978, 18.384], [3.056, 2.138, 5.198], [9.836, 2.84, 7.49], [6.588, 8.017, 8.447], [9.172, 8.735, 11.789], [6.633, 6.939, 7.243], [2.095, 8.298, 8.799], [5.746, 5.693, 6.755], [5.76, 4.111, 11.253], [9.728, 3.36, 5.936], [9.356, 9.412, 10.335], [5.941, 3.063, 12.496], [7.892, 8.933, 8.292], [2.518, 1.04, 14.064], [4.562, 0.267, 6.365], [6.863, 2.815, 7.43], [7.686, 6.398, 10.693], [0.92, 1.977, 12.272], [4.652, 5.286, 11.571], [6.579, 7.2, 9.828], [1.737, 2.535, 6.031], [1.404, 1.349, 7.107], [3.181, 6.99, 6.61], [0.005, 5.431, 9.965], [0.522, 5.616, 8.44], [4.098, 9.515, 7.232], [1.559, 7.624, 11.794], [4.997, 2.207, 14.829], [2.936, 9.624, 8.383], [5.341, 8.984, 8.121], [10.031, 4.957, 6.061], [4.756, 6.29, 14.088], [1.696, 6.51, 6.209], [4.237, 6.517, 12.573], [2.143, 8.124, 10.371], [0.575, 8.032, 15.103], [3.284, 7.019, 8.245], [5.412, 4.876, 8.116], [6.351, 2.459, 13.949], [0.522, 1.525, 9.602], [7.132, 4.996, 11.239], [1.871, 3.975, 6.8], [0.184, 3.898, 10.522], [6.883, 3.196, 5.836], [1.655, 2.696, 16.878], [1.07, 2.533, 10.722], [3.531, 8.483, 6.109], [2.4, 9.689, 16.194], [0.426, 2.668, 5.075], [7.944, 10.202, 14.24], [5.512, 3.273, 8.23], [0.095, 1.511, 8.063], [3.063, 1.775, 17.139], [0.737, 6.223, 11.16], [8.986, 5.976, 9.828], [0.044, 6.331, 18.721], [6.562, 4.777, 5.706], [7.125, 3.594, 14.827], [7.132, 1.052, 13.86], [9.441, 9.393, 8.698], [9.449, 0.382, 7.965], [4.343, 6.039, 6.03], [8.344, 2.953, 5.228], [8.653, 3.786, 15.468], [5.576, 3.192, 9.888], [4.688, 8.009, 12.004], [0.892, 5.282, 6.901], [4.426, 1.811, 5.988], [4.299, 2.592, 7.412], [5.72, 2.302, 5.14], [7.28, 1.736, 23.494], [0.442, 2.857, 19.866], [2.027, 0.592, 23.914], [0.303, 8.189, 19.696], [3.78, 1.742, 23.494], [7.65, 6.471, 19.068], [9.213, 0.818, 17.376], [2.024, 5.846, 23.922], [0.277, 2.996, 21.915], [9.027, 8.286, 23.863], [5.434, 4.179, 20.314], [8.807, 5.15, 16.353], [5.753, 10.432, 18.48], [5.532, 0.592, 23.917], [2.062, 1.632, 19.583], [5.724, 9.478, 20.337], [2.078, 4.228, 20.266], [7.393, 2.581, 19.694], [0.99, 3.737, 18.02], [0.275, 5.521, 22.107], [3.775, 6.996, 23.492], [1.919, 10.454, 18.238], [9.028, 9.653, 22.385], [3.806, 2.918, 19.773], [5.646, 5.551, 18.742], [6.768, 8.704, 18.2], [8.908, 5.206, 18.326], [8.843, 8.756, 20.18], [9.025, 5.844, 23.925], [0.277, 1.739, 23.495], [5.529, 9.657, 22.389], [3.811, 9.777, 18.593], [5.527, 5.848, 23.921], [2.402, 6.26, 16.374], [5.588, 7.059, 20.173], [3.811, 4.239, 18.236], [7.28, 0.271, 22.097], [5.527, 3.034, 23.869], [9.028, 3.03, 23.877], [2.026, 9.66, 22.385], [2.024, 8.287, 23.858], [0.276, 8.247, 21.905], [7.278, 6.993, 23.494], [0.276, 0.274, 22.099], [9.027, 4.403, 22.402], [7.287, 2.994, 21.916], [5.524, 8.288, 23.864], [5.414, 1.706, 19.609], [3.778, 8.248, 21.906], [1.902, 3.604, 15.61], [2.148, 5.709, 18.569], [1.89, 9.484, 20.234], [3.11, 3.555, 13.239], [3.905, 0.604, 15.5], [9.39, 1.746, 19.359], [7.282, 8.243, 21.907], [3.776, 5.52, 22.109], [5.435, 10.352, 16.519], [3.781, 0.274, 22.101], [5.527, 4.408, 22.399], [2.029, 3.033, 23.869], [5.742, 5.795, 16.751], [0.709, 1.355, 16.972], [8.87, 9.933, 12.872], [0.276, 6.995, 23.491], [7.196, 8.846, 14.515], [3.728, 8.141, 19.842], [9.026, 0.587, 23.915], [9.169, 4.126, 20.15], [7.279, 5.52, 22.108], [2.024, 4.406, 22.398], [3.779, 2.996, 21.912], [0.104, 8.242, 12.358], [3.926, 9.492, 12.623], [10.448, 9.86, 18.348], [1.074, 4.559, 13.518], [8.149, 7.487, 11.82], [0.66, 10.124, 14.114], [9.015, 0.011, 15.452], [2.07, 6.919, 20.193], [3.928, 6.724, 18.447], [7.404, 1.058, 18.25], [4.426, 9.526, 14.297], [4.03, 0.618, 11.946], [1.766, 7.904, 16.304], [2.568, 6.577, 12.661], [2.885, 1.97, 12.489], [2.682, 2.652, 10.747], [8.932, 2.59, 16.53], [4.257, 4.493, 15.542], [5.707, 7.965, 15.824], [7.12, 8.09, 19.917], [1.716, 8.157, 18.055], [2.226, 9.053, 12.632]]}, "structure_after_r2SCAN": {"cell_angstrom": [10.5, 10.5, 29.0], "elements": "O O O O O Si Si O Si Si Si Si O O O O O O Si O O O Si O Si Si O Si Si O O O O O O Si O O O O Si O O O O Si Si Si O O O Si Si Si O O O O O O O Si O O O Si O O Si Si O O Hf Hf O Hf Hf O Hf O O O O O Hf O O O O Hf O O Hf Hf Hf Hf Hf O Hf O O Hf Hf O O O O O O O O Hf O O Hf O Hf O O O O O Hf O O Hf O O O O O Hf O O O O Hf O Hf O O O Hf O O Ge O La O La O O O O O O Ge O Ge O O La La Ge O O", "tags": "1110001010101101001111000100110001011100111010110101001111011100011100002121211222111211111221211111222121112222222222212111111221222111211212221111111111111111111111", "positions_angstrom": [[9.556, 3.705, 14.16], [0.437, 8.602, 8.35], [7.027, 3.892, 18.268], [3.056, 2.138, 5.198], [9.836, 2.84, 7.49], [6.588, 8.017, 8.447], [9.153, 8.711, 11.748], [6.633, 6.939, 7.243], [2.084, 8.297, 8.784], [5.746, 5.693, 6.755], [5.707, 4.093, 11.231], [9.728, 3.36, 5.936], [9.382, 9.372, 10.3], [5.847, 3.042, 12.469], [7.892, 8.933, 8.292], [2.494, 0.968, 13.979], [4.562, 0.267, 6.365], [6.863, 2.815, 7.43], [7.654, 6.359, 10.672], [0.902, 1.997, 12.243], [4.57, 5.248, 11.477], [6.56, 7.186, 9.818], [1.737, 2.535, 6.031], [1.404, 1.349, 7.107], [3.181, 6.99, 6.61], [-0.038, 5.406, 9.939], [0.522, 5.616, 8.44], [4.098, 9.515, 7.232], [1.501, 7.603, 11.777], [4.916, 2.121, 14.782], [2.936, 9.624, 8.383], [5.341, 8.984, 8.121], [10.031, 4.957, 6.061], [4.691, 6.226, 14.001], [1.696, 6.51, 6.209], [4.16, 6.465, 12.493], [2.081, 8.099, 10.346], [0.384, 8.046, 15.084], [3.284, 7.019, 8.245], [5.412, 4.876, 8.116], [6.259, 2.398, 13.9], [0.511, 1.5, 9.599], [7.069, 4.992, 11.273], [1.871, 3.975, 6.8], [0.219, 3.888, 10.5], [6.883, 3.196, 5.836], [1.534, 2.604, 16.76], [1.084, 2.509, 10.694], [3.531, 8.483, 6.109], [2.314, 9.61, 16.092], [0.426, 2.668, 5.075], [7.868, 10.174, 14.127], [5.512, 3.273, 8.23], [0.095, 1.511, 8.063], [2.948, 1.7, 17.047], [0.628, 6.236, 11.138], [8.92, 5.869, 9.786], [-0.09, 6.25, 18.603], [6.562, 4.777, 5.706], [7.031, 3.511, 14.795], [7.023, 0.994, 13.728], [9.447, 9.383, 8.667], [9.449, 0.382, 7.965], [4.343, 6.039, 6.03], [8.344, 2.953, 5.228], [8.555, 3.745, 15.409], [5.578, 3.167, 9.874], [4.621, 7.948, 11.917], [0.892, 5.282, 6.901], [4.426, 1.811, 5.988], [4.299, 2.592, 7.412], [5.72, 2.302, 5.14], [7.148, 1.618, 23.376], [0.307, 2.76, 19.753], [1.895, 0.474, 23.795], [0.169, 8.097, 19.578], [3.647, 1.625, 23.375], [7.54, 6.362, 18.984], [9.101, 0.763, 17.291], [1.892, 5.728, 23.803], [0.145, 2.878, 21.796], [8.895, 8.168, 23.744], [5.31, 4.062, 20.196], [8.659, 5.15, 16.23], [5.653, 10.334, 18.384], [5.4, 0.474, 23.798], [1.922, 1.538, 19.477], [5.598, 9.371, 20.224], [1.948, 4.125, 20.155], [7.246, 2.502, 19.576], [0.87, 3.636, 17.908], [0.143, 5.403, 21.988], [3.643, 6.878, 23.373], [1.804, 10.37, 18.14], [8.896, 9.536, 22.266], [3.673, 2.813, 19.647], [5.503, 5.453, 18.633], [6.674, 8.603, 18.094], [8.781, 5.108, 18.204], [8.714, 8.668, 20.078], [8.893, 5.726, 23.806], [0.144, 1.621, 23.376], [5.396, 9.539, 22.27], [3.698, 9.7, 18.487], [5.395, 5.73, 23.802], [2.23, 6.181, 16.267], [5.458, 6.959, 20.047], [3.691, 4.15, 18.123], [7.148, 0.153, 21.978], [5.394, 2.916, 23.75], [8.896, 2.913, 23.758], [1.894, 9.542, 22.266], [1.892, 8.169, 23.739], [0.144, 8.129, 21.786], [7.146, 6.875, 23.375], [0.144, 0.156, 21.98], [8.895, 4.285, 22.283], [7.154, 2.876, 21.797], [5.391, 8.17, 23.745], [5.276, 1.605, 19.491], [3.646, 8.13, 21.787], [1.768, 3.515, 15.493], [2.01, 5.616, 18.459], [1.767, 9.383, 20.123], [3.1, 3.507, 13.192], [3.837, 0.502, 15.44], [9.256, 1.639, 19.282], [7.15, 8.125, 21.788], [3.644, 5.402, 21.99], [5.362, 10.239, 16.435], [3.648, 0.156, 21.982], [5.395, 4.29, 22.28], [1.897, 2.915, 23.75], [5.623, 5.714, 16.657], [0.599, 1.256, 16.83], [8.829, 9.94, 12.783], [0.143, 6.877, 23.372], [7.168, 8.787, 14.363], [3.593, 8.047, 19.72], [8.894, 0.469, 23.796], [9.039, 4.026, 20.029], [7.147, 5.402, 21.989], [1.892, 4.288, 22.279], [3.647, 2.878, 21.793], [0.066, 8.233, 12.361], [3.887, 9.433, 12.563], [10.324, 9.792, 18.241], [0.956, 4.424, 13.368], [8.155, 7.447, 11.778], [0.587, 10.113, 14.065], [8.891, 0.026, 15.36], [1.935, 6.82, 20.078], [3.782, 6.632, 18.335], [7.273, 0.998, 18.118], [4.39, 9.446, 14.231], [4.022, 0.555, 11.888], [1.634, 7.84, 16.209], [2.498, 6.518, 12.604], [2.9, 1.919, 12.443], [2.695, 2.586, 10.703], [8.875, 2.616, 16.54], [4.127, 4.412, 15.435], [5.718, 7.866, 15.701], [7.0, 7.977, 19.801], [1.605, 8.097, 17.959], [2.188, 9.004, 12.612]]}, "run_times": ["melt and quench of 2 cells with the learned potential PET-MAD, 64 runs (166 atoms): 2,904 to 7,029 s each on 4 vCPUs (AMD EPYC, Intel Xeon).", "r²SCAN relaxation, 128 runs (166 atoms): 100 to 1,535 s each on 16 vCPUs (AMD EPYC, Intel Xeon).", "HSE06 single point, 4 runs (166 atoms): 404 to 807 s each on 16 vCPUs (AMD EPYC, Intel Xeon)."]}